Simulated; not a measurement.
{"formula": "La2HfN2Te2", "space_group": "I4/mmm", "property": "electric field gradients and quadrupole couplings", "method": {"name": "r²SCAN", "program": "dft", "known_error": "In our tests on 74 crystals, 83 quadrupole couplings of various elements lay typically 10% from the measured ones, and within 25% four times in five, though small ones can be far off."}, "notes": ["The gradients are for atoms at rest. Vzz is the tensor's principal value of largest size. A coupling is the size of eQVzz/h, for the isotope's tabulated quadrupole moment Q (Stone, IAEA, INDC(NDS)-0833, 2021).", "Spin–orbit coupling is left out, which can move the gradients at and beside Hf and Te. In our tests it moved some heavy elements' by next to nothing, and Bi's in Bi₂Se₃ by over half.", "The remaining notes are on the crystal's structure and ground state.", "With spin–orbit coupling a gap in r²SCAN is usually too narrow, so it needn't be nearer the real one than the gap without."], "caution": "The crystal's structure or ground state is in some doubt; see the notes after the results.", "structure": {"cell": {"a": 4.319, "c": 17.189}, "sites": [["La", "4e", 0, 0, 0.3997], ["Hf", "2a", 0, 0, 0], ["N", "4c", 0, 0.5, 0], ["Te", "4e", 0, 0, 0.1747]], "relaxed_in": "r²SCAN", "starting_structure": "a calculated one from the Alexandria database"}, "values": {"sites": {"La": {"Vzz_1e21_V_per_m2": 8.06, "asymmetry": 0.0, "isotope": "139La", "quadrupole_coupling_size_MHz": 40.1, "highest_NQR_line_MHz": 8.6}, "Hf": {"Vzz_1e21_V_per_m2": 64.9, "asymmetry": 0.0, "isotope": "177Hf", "quadrupole_coupling_size_MHz": 5285, "highest_NQR_line_MHz": 1132}, "N": {"Vzz_1e21_V_per_m2": -3.77, "asymmetry": 0.47, "Vzz_axis": "at right angles to c (towards a neighbouring Hf)", "isotope": "14N", "quadrupole_coupling_size_MHz": 1.87, "highest_NQR_line_MHz": 1.62}, "Te": {"Vzz_1e21_V_per_m2": 9.8, "asymmetry": 0.0}}}, "ground_state": {"method": "r²SCAN", "program": "dft", "energy_above_hull_meV_per_atom": 73, "magnetic_order": "none"}, "notes_on_the_results": {"notes": ["By Löwdin's projections, N's p orbital along the axis of Vzz holds 1.51 electrons, and the two across it 1.36 each on average. These counts move charge from anions to cations, so they compare only between sites with like neighbours, and to about 0.03 electron. In our tests an imbalance of under 0.2 electron followed the gradient poorly.", "The remaining notes are on the crystal's structure and ground state.", "Without spin–orbit coupling, a narrow gap in r²SCAN of a compound of Sb, Te, Hg or Tl can be too wide as well as too narrow."]}, "run_times": {"this_property": ["r²SCAN single point with electric field gradients (7 atoms, 243 k-points): 9 s on 4 vCPUs (AMD EPYC).", "r²SCAN single point (7 atoms, 243 k-points): 12 s on 4 vCPUs (AMD EPYC).", "Together these used 84 vCPU-seconds."]}}